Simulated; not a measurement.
{"formula": "RhPoCl", "space_group": "C2/m", "property": "refractive index and optical absorption", "method": {"name": "r²SCAN+rVV10 by independent particles, moved to HSE06's gap, without excitons, local fields, phonons or spin–orbit coupling", "program": "dft", "known_error": "In our tests on 54 crystals with direct gaps over 1.2 eV, it missed the refractive index measured below the gap by 3% on average, while Abbe numbers were about a quarter too high, and absorption near the edge was often only half the measured."}, "notes": ["Local fields would lower the index and the absorption most for light polarised perpendicular to its layers. In our tests on four layered semiconductors, that index less the one within the layers was 0.2 to 0.6 too high, so a large birefringence may be half the real one, and a small one many times too small or of the wrong sign. If p, d or f levels of Po form a band edge, spin–orbit coupling mixes them, which can brighten a weak or forbidden transition, though not one that parity forbids, and can shrink the spread between polarisations.", "The onsets share the error of HSE06's gap. In our tests on 13 compounds of Ru, Rh or Os without moments, to which it gave under 2.3 eV, HSE06's gap was always wider than the measured one, by 0.35 eV on average.", "Coordinates of k are in the reciprocal axes of the conventional cell.", "The remaining notes are on the crystal's structure and ground state.", "Nearly all the compounds of Po from which the hull is built are copies of like elements' compounds, so a missing competing phase is likelier than usual."], "caution": "Some of these results are doubtful; see the notes after them.", "values": {"refractive_index_at_long_wavelengths": 3.3, "electronic_permittivity": 10.9, "refractive_index_at_589_nm": 4.44, "refractive_index_at_589_nm_by_polarisation": {"at 57° from a": 3.97, "along b": 4.26, "at 27° from c": 5.07}, "birefringence_at_long_wavelengths": 0.516, "birefringence_at_589_nm": 1.096, "abbe_number": null, "onset_of_direct_absorption_at_1_per_μm_eV": 1.68, "onset_above_band_gap_eV": 0.19, "onset_of_direct_absorption_at_10_per_μm_eV": 2.04, "direct_absorption_at_589_nm_per_μm": 17, "efficiency_of_an_ideal_solar_cell_0.5_μm_thick_by_direct_absorption_percent": 25.2}, "structure": {"cell": {"a": 13.296, "b": 3.745, "c": 6.741, "beta": 120.2}, "sites": [["Rh", "4i", 0.2505, 0, 0.2408], ["Po", "4i", 0.1285, 0, 0.4548], ["Cl", "4i", 0.368, 0, 0.0421]], "relaxed_in": "r²SCAN+rVV10", "starting_structure": "a guess, made by putting other elements into another crystal's structure, with its cell estimated from like compounds, by learned potentials and a fit to DFT's volumes"}, "ground_state": {"method": "r²SCAN+rVV10", "program": "dft", "energy_above_hull_meV_per_atom": 0, "magnetic_order": "none"}, "notes_on_the_results": {"notes": ["Every transition is moved up by 0.73 eV, which makes the least direct gap 1.65 eV, as in HSE06. The band gap in HSE06 is 1.49 eV, and without phonons nothing is absorbed between the two.", "The transition across r²SCAN+rVV10's least direct gap, at a point near k = (0.85, 0, −0.48), is weak: its Kane energy 2|p|²/m is 0.38 eV, as a mean over polarisations. The first transition at that point whose mean Kane energy is 1 eV or more lies 0.97 eV higher.", "Some polarisation reaches 1 per μm at 1.65 eV, and at 1.80 eV all of them do, a spread of 0.15 eV. The first polarisation lies at 4° from a and the last perpendicular to the ab plane, 87° apart.", "Up to 9 eV, the mean ε₂, smoothed by 0.1 eV, has peaks of 15 at 3.3 eV and 9.6 at 4.7 eV.", "Light of 589 nm lies above the direct gap, so the index there is the real part of a complex one, which we haven't tested and which can change fast with the wavelength. The mean index doesn't rise from 656 nm to 486, where it is 4.19 and 4.11, so it has no Abbe number.", "Sunlight (AM1.5G) offers 29.5 mA/cm² above the band gap of 1.49 eV, of which a film 500 nm thick on a mirror, with no reflection at its front, absorbs 23.1 by direct transitions. With only the radiative loss of a perfect absorber with that gap, a film's efficiency would be 25.2%.", "Spin–orbit coupling, which is left out, narrows the least direct gap by 0.14 eV, and may move the onsets by as much.", "The remaining notes are on the crystal's structure and ground state.", "In our tests on compounds of Rh, Ir, Pd, Pt or Au with oxygen or a halogen, so narrow a gap in r²SCAN+rVV10 was typically 45 to 65% narrower than HSE06's, which may itself be too wide."]}, "run_times": {"this_property": ["HSE06 single point with band energies (6 atoms, 108 k-points, bands at 10 k-points): 18 s on 16 vCPUs (AMD EPYC).", "r²SCAN+rVV10 single point with independent-particle optics, 2 runs (6 atoms, 240 k-points): 46 s (1 k-point for the optics, 20 empty bands) and 5.9 min (38 empty bands, k·p interpolation between the k-points) on 4 vCPUs (Intel Xeon).", "Together these used 31 vCPU-minutes."]}}